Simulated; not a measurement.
{"reaction": "[Sc(C₃H₃O₄)(H₂O)₅]²⁺ ⇌ [Sc(C₃H₂O₄)(H₂O)₄]⁺ + H₂O + H⁺", "what": "Loss of a proton from Sc(III) with 1 × malonate, at a net charge of +2", "ligand": {"name": "malonate", "as_a_neutral_molecule": "C₃H₄O₄", "SMILES_without_its_movable_protons,_and_with_its_donors_numbered": "[O-:1]C(=[O:2])CC([O-:3])=[O:4]"}, "about": "An equilibrium in water at 25 °C and infinite dilution, of the sort that decides what wet etches, cleans and polishes dissolve and keep in solution. A complex here has one central atom, and is given in its lowest form found, with whatever number of bound waters that has. Ions and ligands are crossed to fill series, so many of these species would really precipitate, polymerise or react further, or form too slowly to be seen, and none of that is considered.", "series": ["Loss of a proton from M(III) with 1 × malonate, at a net charge of +2", "Loss of a proton from Sc(III) with 1 × L, at a net charge of +2", "Loss of a proton from Sc(III) with n × malonate, at a net charge of +4 − 2n", "Loss of a proton from Sc(III) with 1 × malonate, at a net charge of q"], "method": {"solvent": "There are two models of the water, both inside a continuum. The fuller one gives each solute 12 explicit outer waters, beyond any that are bound to its centre. The other has no outer waters. The continuum has no hydrogen bonds, and hydrates small or highly charged ions too weakly, so without outer waters a reaction that neutralises charge is often too favourable by many powers of ten.", "structures": "The learned potential OrbMol-v2, with a cheap continuum and corrections from DFT, searched the number of bound waters, the donors, the protons' places, the shape and the conformation. The lowest forms were then relaxed in B3LYP-D4 by PySCF, in C-PCM water with SMD's radii, with def2-SVP on H to F, def2-TZVP on heavier atoms (less the main groups' f functions), and diffuse functions on N, chalcogens and halogens. They were ranked by their free energy in ωB97M-V, the main method, less 8 kJ/mol for each bound water, which is our estimate of its gain from outer waters. The lowest was given outer waters, as were any close second and any likely form with one or two more bound waters, which may last only among outer ones. The lowest of those was then taken, by that method and the potential's vibrations, or by DFT's own where those were in doubt. It's used in every method. The model with no outer waters uses the form from which that cluster was begun, which needn't be its own lowest. Except under its clusters, a species is described below as it is with no outer waters.", "outer_waters": "The learned potential searched about 250 arrangements of the outer waters on that form, and B3LYP-D4 relaxed the whole of the likeliest cluster in which the solute keeps its protons and ligands. Its vibrations are from one-sided differences of DFT's forces, less the potential's estimate of their anharmonic error. A solute X has the chemical potential of X(H₂O)₁₂, less that of (H₂O)₁₂ at a twelfth of the liquid's concentration. One minimum so stands for the liquid's many arrangements. Bound waters may come off as it relaxes, which leaves more than 12 outer ones, and those further ones are subtracted at water's own chemical potential. The solute's conformation isn't searched again among the waters, so it may keep an inner hydrogen bond that they would really open. A free ligand, or an ion with only water's ligands, usually has the mean of two or three independent searches. Any CCSD(T) value with outer waters is ωB97M-V's, plus what CCSD(T) changes in the reaction without them, in which each proton is for this counted as H₃O⁺ less H₂O. There is none if a species has another form among the waters.", "free_energies": "All methods share the terms for nuclear motion: a rigid rotor with B3LYP-D4's unscaled harmonic vibrations, from differences of its forces, with Grimme's free-rotor entropy for modes under about 100 cm⁻¹. Small imaginary wavenumbers, which waters' nearly free turns often give, count as real. The terms include the spin's multiplicity and the symmetry number, which for a complex and its clusters is that of its donors on the nearest ideal polyhedron, halved if it's chiral and its ligand isn't. A linear complex has the whole molecule's, if that is larger. Other forms, conformers and orbital degeneracy aren't counted. Solutes are at 1 mol/L, and water is the pure liquid.", "energies": "Final energies are single points by PySCF, in the def2-TZVPD basis with density fitting, in SMD's continuum of water at 25 °C, with SMD18's radii for Br and I and at least 2 Å for each metal. Elements past Kr have def2's scalar-relativistic core potentials, and there is no other relativity, no spin–orbit coupling and no counterpoise correction. The second continuum is C-PCM, with 1.2 times the van der Waals radii (1.32 Å for H, and at least 2.4 Å for metals) and no surface tensions. The values in a vacuum are on the same structures. There most ions with two or more negative charges don't bind their last electrons, which only the basis holds in. CCSD(T) is a composite estimate of its basis limit in a vacuum, with ωB97M-V's solvation energy added: Hartree–Fock in quadruple zeta, MP2's correlation extrapolated from triple and quadruple zeta (both by PySCF), and Psi4's DLPNO-CCSD(T) less its local MP2 in triple zeta, with its normal cut-offs, but for a tight one on pairs and looser ones on triples. The bases are jun-cc-pV(n+d)Z for H, B to F and Al to Cl, cc-pwCVnZ for the d block, and aug-cc-pwCVnZ less its highest diffuse shell for the heavier p block, with core potentials from Cu on. The d block's outer cores and the heavier p block's d shells are correlated, and other cores are frozen. On 14 small reactions of ours, the local approximation was 0.014 eV (0.6% of their mean size) from canonical CCSD(T) on average, and at most 0.04 eV (3%), and bound every complex a little too weakly.", "water": "With outer waters, a water molecule's chemical potential is the step from (H₂O)₁₂ to (H₂O)₁₃, by the means of about 16 searches of each. Without them, it's that of one molecule in the continuum, at 55.34 mol/L.", "protons": "With outer waters, the proton's chemical potential is calculated, as the step from (H₂O)₁₂ to H⁺(H₂O)₁₂. Without them it isn't calculated: its hydration free energy is −1112.5 kJ/mol, which Tissandier and colleagues derived from measurements (as given by Kelly, Cramer and Truhlar, J. Phys. Chem. B 111, 408).", "properties": "Charges, spins and Wiberg's bond orders are of ωB97M-V's orbitals in SMD, in intrinsic atomic orbitals that are built on the free atoms' Hartree–Fock orbitals. The frontier levels are that calculation's too, where the lowest empty one is often a diffuse state, and the dipole is about the centre of mass.", "tests": "Of 464 species that were searched again with twice the starts, 13 came out over 14 kJ/mol lower with outer waters, which is 2.5 powers of ten in a constant, and 13 as much higher. The largest fall was 25 kJ/mol. Of 925 searches of outer waters on ions that had several, 1 ended over 25 kJ/mol above their middle one, or the lower of two. Such a stray is left out, but wouldn't be noticed in a complex with a ligand, which nearly always has only one. In 189 reactions with no outer waters, ωB97M-V/def2-QZVPPD was 2.9 kJ/mol from the main method on average (4.2% of their free energies' mean size). In 189 reactions with no outer waters, ωB97M-V by Psi4 was 0.9 kJ/mol from the main method on average (1.3% of their free energies' mean size).", "runs": "The runs below include those on rival forms, whose warnings needn't apply to the forms that are used."}, "results": [{"model": "with 12 outer waters", "equation": "[Sc(C₃H₃O₄)(H₂O)₅]²⁺ ⇌ [Sc(C₃H₂O₄)(H₂O)₄]⁺ + H₂O + H⁺", "known_error": "Against 183 pKa values of complexes and oxoacids that were measured, or follow from measured constants, ωB97M-V's values with 12 outer waters were 1.6 powers of ten off on average (26% of their mean size), with a mean error of −0.3. The other methods' average misses were: PBE0-D3(BJ) 2.2, r²SCAN-D4 2.6, CCSD(T) 2.1 (on 81). Between like-charged cases that differ only in the ion or the ligand, the 1548 changes were off by 55% of their measured mean size, and 90% of the 1221 of a power of ten or more had the right sign. Within one oxidation state, the 563 changes were off by 80% of their measured mean size, and 85% of the 362 of a power of ten or more had the right sign. The check of ωB97M-V, whose marks were 2 powers of ten, 50% and 85%, was missed. For the 27 with this case's charges, the mean error was −0.4, with a standard deviation of 1.6. For the 4 with this ion, the mean error was −0.2. Too few have this ligand to give an error for those.", "scatter": "Independent searches of one solute's outer waters scatter by about 6 kJ/mol, which here is a standard deviation of about 1.4 in the value.", "pKa": {"ωB97M-V": -2.5, "PBE0-D3(BJ)": -6.7, "r²SCAN-D4": -5.0, "CCSD(T)": -3.3}, "agreement": "The 4 methods agree in sign, and span 4.2, or 168% of ωB97M-V's value. They share the structures and the model of the water, whose errors aren't in that spread."}, {"model": "with no outer waters", "equation": "[Sc(C₃H₃O₄)(H₂O)₅]²⁺ ⇌ [Sc(C₃H₂O₄)(H₂O)₄]⁺ + H₂O + H⁺", "known_error": "Against 184 pKa values of complexes and oxoacids that were measured, or follow from measured constants, ωB97M-V's values with no outer waters were 3.7 powers of ten off on average (61% of their mean size), with a mean error of −1.6. The other methods' average misses were: PBE0-D3(BJ) 3.7, r²SCAN-D4 3.6, LC-ωPBE-D3(BJ) 3.8, CCSD(T) 4.3 (on 98). Between like-charged cases that differ only in the ion or the ligand, the 1583 changes were off by 91% of their measured mean size, and 87% of the 1256 of a power of ten or more had the right sign. Within one oxidation state, the 564 changes were off by 118% of their measured mean size, and 85% of the 363 of a power of ten or more had the right sign. The check of ωB97M-V, whose marks were 2 powers of ten, 50% and 85%, was missed. For the 27 with this case's charges, the mean error was −3.1, with a standard deviation of 2.6. For the 4 with this ion, the mean error was −1.9. Too few have this ligand to give an error for those.", "pKa": {"ωB97M-V": -3.8, "PBE0-D3(BJ)": -2.9, "r²SCAN-D4": -2.1, "LC-ωPBE-D3(BJ)": -2.7, "CCSD(T)": -3.0}, "agreement": "The 5 methods agree in sign, and span 1.7, or 45% of ωB97M-V's value. They share the structures and the model of the water, whose errors aren't in that spread.", "in_another_continuum": {"ωB97M-V in C-PCM": -4.5}}], "free_energy's_parts_kJ_per_mol": {"ωB97M-V energy in a vacuum": 858.2, "ωB97M-V SMD solvation": 326.5, "the protons' cited hydration": -1112.5, "B3LYP-D4 nuclear motion, with spin and symmetry": -93.9, "total with no outer waters": -21.7, "ωB97M-V change to the model with outer waters": 7.6, "total with 12 outer waters": -14.1}, "species": [{"species": "[Sc(C₃H₃O₄)(H₂O)₅]²⁺", "spin": "singlet", "coordination_number": 7, "shape": "pentagonal bipyramidal", "opposite_each_other": ["H₂O and H₂O"], "bonds_to_the_centre": [{"donor": "carboxyl O of C₃H₃O₄", "B3LYP-D4_lengths_Å": [2.193, 2.215], "ωB97M-V_bond_orders": [0.35, 0.34]}, {"donor": "H₂O", "B3LYP-D4_lengths_Å": [2.16, 2.167, 2.174, 2.175, 2.187], "ωB97M-V_bond_orders": [0.37, 0.37, 0.36, 0.36, 0.36]}], "ωB97M-V_charges_e": {"Sc": 1.49, "C₃H₃O₄": -0.48, "H₂O, on average": 0.2}, "the_ligands'_movable_protons_are_on": {"carboxyl O": 1}, "most_positive_proton": {"on": "O", "ωB97M-V_charge_e": 0.447, "B3LYP-D4_bond_length_Å": 0.972}, "ωB97M-V_levels_eV": {"highest filled": -11.372, "lowest empty": 0.383}, "ωB97M-V_dipole_D": 15.59, "ωB97M-V_SMD_solvation_energy_kJ_per_mol": -882.5, "CCSD_T1_diagnostic": 0.0145, "B3LYP-D4_zero_point_energy_kJ_per_mol": 498.6, "symmetry_number": 2, "searched": {"relaxations by the learned potential": 220, "constitutions ranked by DFT": 32, "forms that DFT began to relax": 9}, "other_forms": [{"form": "[Sc(C₃H₃O₄)(H₂O)₆]²⁺", "spin": "singlet", "shape": "capped trigonal prismatic", "donors": {"carboxyl O of C₃H₃O₄": 1, "H₂O": 6}, "the_ligands'_movable_protons_are_on": {"carboxyl O": 1}, "free_energy_above_it_with_no_outer_waters_kJ_per_mol": {"ωB97M-V": 15.6, "PBE0-D3(BJ)": 12.1, "r²SCAN-D4": 12.1, "LC-ωPBE-D3(BJ)": 17.8}}, {"form": "[Sc(C₃H₃O₄)(H₂O)₄]²⁺", "spin": "singlet", "shape": "octahedral", "donors": {"carboxyl O of C₃H₃O₄": 2, "H₂O": 4}, "the_ligands'_movable_protons_are_on": {"carboxyl O": 1}, "free_energy_above_it_with_no_outer_waters_kJ_per_mol": {"ωB97M-V": 8.9, "PBE0-D3(BJ)": 1.3, "r²SCAN-D4": 12.0, "LC-ωPBE-D3(BJ)": 1.0}}], "B3LYP-D4_harmonic_wavenumbers_cm⁻¹": "37 55 66 75 80 95 108 128 147 150 152 163 172 186 191 210 227 241 252 257 264 267 272 290 296 320 364 388 392 412 430 449 514 526 550 554 571 598 623 642 707 766 817 916 959 997 1175 1181 1276 1378 1404 1518 1542 1567 1572 1578 1602 1627 1725 3082 3145 3410 3683 3739 3740 3740 3743 3788 3814 3818 3819 3820", "B3LYP-D4_atoms_Å": "Sc 0.000 0.000 0.000; O 3.163 -2.083 -1.658; C 3.847 -2.294 -0.668; O 4.982 -2.974 -0.709; C 3.513 -1.820 0.732; C 2.198 -1.091 0.716; O 2.147 0.144 0.426; O 1.105 -1.712 0.870; H 3.470 -2.696 1.397; H 4.323 -1.158 1.075; O 0.761 -0.720 -1.897; O -0.586 0.632 1.981; O -1.687 0.724 -1.188; O -1.512 -1.540 0.272; O 0.447 2.110 -0.270; H 5.170 -3.264 -1.624; H 0.158 -1.133 -2.536; H 1.607 -1.231 -1.915; H -0.796 -0.007 2.682; H -0.167 1.397 2.408; H -2.320 0.116 -1.605; H -1.594 1.478 -1.794; H -1.313 -2.300 0.843; H -2.459 -1.349 0.374; H 1.256 2.470 0.130; H -0.226 2.809 -0.227", "forms_compared_with_outer_waters": {"about": "Each is from its own search, and as DFT left it. Their free energies are by ωB97M-V and the learned potential's vibrations, and are unsure by about 10 kJ/mol. ", "forms": [{"form": "[Sc(C₃H₃O₄)(H₂O)₅]²⁺", "spin": "singlet", "shape": "pentagonal bipyramidal", "donors": {"carboxyl O of C₃H₃O₄": 2, "H₂O": 5}, "the_ligands'_movable_protons_are_on": {"carboxyl O": 1}, "free_energy_kJ_per_mol": 0}, {"form": "[Sc(C₃H₃O₄)(H₂O)₇]²⁺", "spin": "singlet", "shape": "dodecahedral", "donors": {"carboxyl O of C₃H₃O₄": 1, "H₂O": 7}, "the_ligands'_movable_protons_are_on": {"carboxyl O": 1}, "free_energy_kJ_per_mol": 9}, {"form": "[Sc(C₃H₃O₄)(H₂O)₆]²⁺", "spin": "singlet", "shape": "capped octahedral", "donors": {"carboxyl O of C₃H₃O₄": 1, "H₂O": 6}, "the_ligands'_movable_protons_are_on": {"carboxyl O": 1}, "free_energy_kJ_per_mol": 22}]}, "its_clusters_with_outer_waters": [{"hydrogen_bonds_given_to_the_outer_waters": 10, "hydrogen_bonds_taken_from_them": 2, "ωB97M-V_charge_on_them_e": 0.78, "B3LYP-D4_bonds_to_the_centre_Å": {"carboxyl O of C₃H₃O₄": [2.252, 2.267], "H₂O": [2.125, 2.167, 2.167, 2.168, 2.189]}, "ωB97M-V_chemical_potential_less_that_with_no_outer_waters_kJ_per_mol": -45.4}], "the_first_cluster's_B3LYP-D4_atoms_Å": "Sc 0.000 0.000 0.000; O 3.066 -2.032 -1.964; C 3.847 -2.280 -1.049; O 4.959 -2.957 -1.212; C 3.631 -1.835 0.387; C 2.316 -1.113 0.500; O 2.232 0.127 0.268; O 1.244 -1.755 0.716; H 3.649 -2.723 1.034; H 4.465 -1.176 0.672; O 0.615 -0.676 -1.965; O -0.404 0.351 2.057; O -1.745 0.757 -1.082; O -1.441 -1.613 0.151; O 0.400 2.123 -0.166; H 5.087 -3.249 -2.178; H -0.074 -1.202 -2.465; H 1.468 -1.161 -2.040; H -0.770 -0.401 2.612; H -0.837 1.182 2.383; H -2.410 0.164 -1.520; H -1.662 1.580 -1.623; H -1.188 -2.402 0.680; H -2.384 -1.394 0.390; H 0.588 2.680 0.643; H -0.124 2.680 -0.783; O -3.469 1.744 0.930; H -4.105 2.375 0.516; H -2.825 1.519 0.225; O -3.599 -0.956 -2.030; H -3.973 -1.149 -1.144; H -4.331 -0.611 -2.564; O -1.298 -2.085 -3.171; H -1.357 -1.976 -4.132; H -2.155 -1.757 -2.820; O -3.988 -0.988 0.738; H -4.149 -1.394 1.620; H -3.949 -0.017 0.899; O -1.252 3.202 -2.093; H -0.897 3.396 -2.975; H -1.927 3.879 -1.925; O -1.728 2.588 2.799; H -2.116 2.587 3.687; H -2.467 2.387 2.165; O -1.337 -1.656 3.528; H -2.315 -1.730 3.492; H -1.015 -2.441 3.035; O 0.718 3.575 2.036; H -0.182 3.393 2.392; H 0.744 4.529 1.868; O 5.415 -3.739 -3.661; H 5.341 -4.703 -3.753; H 4.769 -3.380 -4.291; O -0.398 -3.602 1.762; H 0.471 -3.269 1.455; H -0.382 -4.566 1.667; O -5.275 3.497 -0.183; H -5.012 4.425 -0.080; H -5.372 3.379 -1.141; O -4.137 -1.999 3.319; H -4.395 -2.925 3.453; H -4.694 -1.494 3.934"}, {"species": "[Sc(C₃H₂O₄)(H₂O)₄]⁺", "spin": "singlet", "coordination_number": 6, "shape": "octahedral", "opposite_each_other": ["H₂O and H₂O", "H₂O and carboxyl O of C₃H₂O₄", "H₂O and carboxyl O of C₃H₂O₄"], "bonds_to_the_centre": [{"donor": "carboxyl O of C₃H₂O₄", "B3LYP-D4_lengths_Å": [2.015, 2.025], "ωB97M-V_bond_orders": [0.57, 0.55]}, {"donor": "H₂O", "B3LYP-D4_lengths_Å": [2.164, 2.168, 2.175, 2.192], "ωB97M-V_bond_orders": [0.36, 0.36, 0.34, 0.33]}], "ωB97M-V_charges_e": {"Sc": 1.47, "C₃H₂O₄": -1.28, "H₂O, on average": 0.2}, "most_positive_proton": {"on": "O", "ωB97M-V_charge_e": 0.449, "B3LYP-D4_bond_length_Å": 0.971}, "ωB97M-V_levels_eV": {"highest filled": -10.144, "lowest empty": 0.402}, "ωB97M-V_dipole_D": 27.11, "ωB97M-V_SMD_solvation_energy_kJ_per_mol": -525.2, "CCSD_T1_diagnostic": 0.0164, "B3LYP-D4_zero_point_energy_kJ_per_mol": 394.5, "symmetry_number": 2, "searched": {"relaxations by the learned potential": 440, "constitutions ranked by DFT": 52, "forms that DFT began to relax": 14}, "other_forms": [{"form": "[Sc(C₃H₂O₄)(H₂O)₅]⁺", "spin": "singlet", "shape": "capped trigonal prismatic", "donors": {"carboxyl O of C₃H₂O₄": 2, "H₂O": 5}, "free_energy_above_it_with_no_outer_waters_kJ_per_mol": {"ωB97M-V": 6.6, "PBE0-D3(BJ)": 12.0, "r²SCAN-D4": 3.8, "LC-ωPBE-D3(BJ)": 13.8}}, {"form": "[Sc(C₃H₂O₄)(H₂O)₆]⁺", "spin": "singlet", "shape": "square antiprismatic", "donors": {"carboxyl O of C₃H₂O₄": 2, "H₂O": 6}, "free_energy_above_it_with_no_outer_waters_kJ_per_mol": {"ωB97M-V": 23.5, "PBE0-D3(BJ)": 35.8, "r²SCAN-D4": 19.6, "LC-ωPBE-D3(BJ)": 38.1}}], "B3LYP-D4_harmonic_wavenumbers_cm⁻¹": "37 47 55 72 81 84 96 109 118 119 128 134 148 153 164 188 240 255 265 266 288 326 361 379 385 392 400 457 488 490 496 522 556 651 719 804 958 969 978 1167 1294 1301 1383 1389 1562 1564 1570 1572 1636 1665 3045 3163 3739 3742 3746 3748 3817 3819 3824 3827", "B3LYP-D4_atoms_Å": "Sc 0.000 0.000 0.000; O -1.551 -1.283 -0.082; C -2.593 -1.495 0.666; O -3.567 -2.143 0.281; C -2.549 -0.942 2.086; C -2.037 0.487 2.250; O -0.993 0.827 1.559; O -2.591 1.252 3.042; H -3.535 -1.039 2.553; H -1.843 -1.585 2.644; O 1.567 1.483 0.278; O 1.150 -1.367 1.228; O -0.861 1.290 -1.510; O 1.117 -0.886 -1.665; H -1.589 0.982 -2.075; H 1.545 -1.756 -1.609; H 2.122 -1.364 1.242; H 1.650 2.058 1.056; H 2.432 1.467 -0.163; H 0.842 -0.767 -2.589; H -0.327 1.901 -2.044; H 0.872 -2.293 1.325", "forms_compared_with_outer_waters": {"about": "Each is from its own search, and as DFT left it. Their free energies are by ωB97M-V and the learned potential's vibrations, and are unsure by about 10 kJ/mol. ", "forms": [{"form": "[Sc(C₃H₂O₄)(H₂O)₄]⁺", "spin": "singlet", "shape": "octahedral", "donors": {"carboxyl O of C₃H₂O₄": 2, "H₂O": 4}, "free_energy_kJ_per_mol": 0}, {"form": "[Sc(C₃H₂O₄)(H₂O)₆]⁺", "spin": "singlet", "shape": "square antiprismatic", "donors": {"carboxyl O of C₃H₂O₄": 2, "H₂O": 6}, "free_energy_kJ_per_mol": 9}, {"form": "[Sc(C₃H₂O₄)(H₂O)₅]⁺", "spin": "singlet", "shape": "capped trigonal prismatic", "donors": {"carboxyl O of C₃H₂O₄": 2, "H₂O": 5}, "free_energy_kJ_per_mol": 13}]}, "its_clusters_with_outer_waters": [{"hydrogen_bonds_given_to_the_outer_waters": 8, "hydrogen_bonds_taken_from_them": 3, "ωB97M-V_charge_on_them_e": 0.52, "B3LYP-D4_bonds_to_the_centre_Å": {"carboxyl O of C₃H₂O₄": [2.066, 2.09], "H₂O": [2.119, 2.121, 2.146, 2.152]}, "ωB97M-V_chemical_potential_less_that_with_no_outer_waters_kJ_per_mol": -53.9}], "the_first_cluster's_B3LYP-D4_atoms_Å": "Sc 0.000 0.000 0.000; O -1.638 -1.282 -0.212; C -2.715 -1.432 0.484; O -3.751 -1.927 0.014; C -2.677 -1.025 1.949; C -2.117 0.361 2.248; O -1.129 0.778 1.545; O -2.607 1.024 3.179; H -3.673 -1.127 2.393; H -2.003 -1.739 2.456; O 1.355 1.579 0.399; O 0.965 -1.274 1.394; O -0.868 1.242 -1.528; O 1.181 -0.910 -1.544; H -1.455 0.771 -2.188; H 1.403 -1.878 -1.538; H 1.188 -0.904 2.295; H 1.433 2.005 1.293; H 2.027 1.954 -0.238; H 0.935 -0.702 -2.486; H -0.235 1.760 -2.085; H 1.523 -2.087 1.237; O 0.405 -0.318 -4.049; H -0.584 -0.326 -3.968; H 0.636 -0.895 -4.792; O -2.207 -0.023 -3.454; H -2.695 0.595 -4.048; H -2.845 -0.742 -3.207; O -1.103 3.274 3.630; H -1.673 2.473 3.490; H -1.193 3.490 4.571; O -1.193 -3.515 -1.841; H -1.387 -2.690 -1.339; H -1.499 -3.332 -2.742; O 1.447 -0.136 3.745; H 1.496 0.826 3.520; H 2.302 -0.350 4.147; O 0.968 2.240 -3.291; H 0.762 2.934 -3.935; H 0.881 1.382 -3.771; O 1.379 2.486 2.916; H 0.488 2.831 3.203; H 2.034 3.128 3.231; O 2.982 2.523 -1.467; H 3.714 1.919 -1.665; H 2.349 2.424 -2.220; O 1.480 -3.585 -1.617; H 1.919 -3.989 -2.381; H 0.500 -3.685 -1.762; O 2.374 -3.486 0.949; H 2.132 -3.636 0.004; H 3.330 -3.324 0.944; O -3.996 -1.930 -2.707; H -3.790 -2.815 -3.045; H -3.884 -1.999 -1.724; O -3.540 1.734 -5.104; H -3.068 1.892 -5.937; H -3.619 2.613 -4.701"}], "run_times": ["a search by a learned potential (OrbMol-v2, with a cheap continuum), with single points and forces by B3LYP-D4 in C-PCM water in PySCF, 2 runs (31 to 32 atoms): 776 to 1,169 s each on 16 vCPUs (AMD EPYC).", "relaxation of the likeliest forms by B3LYP-D4 in C-PCM water, in PySCF, 3 runs (28 to 32 atoms): 1,066 to 1,153 s each on 16 vCPUs (AMD EPYC).", "a search by a learned potential (OrbMol-v2, with a cheap continuum), with single points by B3LYP-D4 in C-PCM water in PySCF (3 atoms): 18 s on 8 vCPUs (AMD EPYC).", "relaxation of the likeliest forms by B3LYP-D4 in C-PCM water, in PySCF (3 atoms): 17 s on 4 vCPUs (AMD EPYC).", "vibrations by B3LYP-D4 in C-PCM water, in PySCF (3 atoms): 5 s on 4 vCPUs (AMD EPYC).", "def2-TZVPD single points in PySCF, in four functionals in SMD water, and in ωB97M-V also in C-PCM and a vacuum, 3 runs (3 to 23 atoms): 11 to 1,132 s each on 4 vCPUs (AMD EPYC, Intel Xeon).", "def2-TZVPD single points in PySCF, in four functionals in SMD water, and in ωB97M-V also in C-PCM and a vacuum, 9 runs (25 to 32 atoms): 704 to 1,299 s each on 8 vCPUs (AMD EPYC, Intel Xeon).", "vibrations by B3LYP-D4 in C-PCM water, in PySCF, 6 runs (22 to 29 atoms): 520 to 1,533 s each on 16 vCPUs (AMD EPYC, Intel Xeon).", "a search for forms with more bound waters by a learned potential (OrbMol-v2, with a cheap continuum), with single points by B3LYP-D4 in C-PCM water in PySCF, 2 runs (28 to 32 atoms): 129 to 130 s each on 8 vCPUs (AMD EPYC, Intel Xeon).", "a search of outer waters by a learned potential (OrbMol-v2, with a cheap continuum), 7 runs (58 to 68 atoms): 774 to 2,023 s each on 32 vCPUs (AMD EPYC, Intel Xeon).", "relaxation with outer waters by B3LYP-D4 in C-PCM water, in PySCF, 6 runs (61 to 68 atoms): 1,026 to 3,548 s each on 32 vCPUs (AMD EPYC, Intel Xeon).", "def2-TZVPD single points in PySCF, in three functionals in SMD water, 7 runs (58 to 68 atoms): 1,069 to 2,337 s each on 32 vCPUs (AMD EPYC, Intel Xeon).", "vibrations with outer waters by B3LYP-D4 in C-PCM water, in PySCF, 6 runs (58 to 62 atoms): 1,933 to 6,490 s each on 32 vCPUs (AMD EPYC, Intel Xeon).", "a search by a learned potential (OrbMol-v2, with a cheap continuum), with single points by B3LYP-D4 in C-PCM water in PySCF (31 atoms): 802 s on 16 vCPUs (AMD EPYC).", "relaxation with outer waters by B3LYP-D4 in C-PCM water, in PySCF (58 atoms): 872 s on 16 vCPUs (AMD EPYC)."]}